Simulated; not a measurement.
{"formula": "CeMoO4Cl", "space_group": "Pc", "property": "relaxed structure and ground state", "method": {"name": "PBE", "program": "dft", "in_general": "The crystal is relaxed with density functional theory in a plane-wave PAW code, using PBE, a GGA functional, with spin. DFT starts from a learned potential's guess (PET-MAD or PET-OMat) where that lies near the starting structure, and from the starting structure too where the guess goes far. A few collinear magnetic orders are tried wherever a moment survives, and the relaxation keeps the starting symmetry unless such an order lowers it. All this is at 0 K, for perfectly ordered crystals, without zero-point energy, spin–orbit coupling, a Hubbard U or long-range dispersion forces.", "caveats": ["The ground state's runs didn't search the filling of the open d or f shell, so a state of lower energy, perhaps with a gap, may have been missed."]}, "notes": ["Ce's 4f electrons are in the valence. Functionals often place such levels poorly, and we haven't tested PBE on them."], "values": {"volume_Å3_per_atom": 16.02, "density_g_per_cm3": 4.97, "formation_energy_eV_per_atom": -2.471, "band_gap_eV": 0.08, "least_direct_gap_eV": 0.09, "magnetic_order": "ferromagnetic", "net_spin_moment_μB_per_formula_unit": 1.0, "largest_atomic_spin_moment_μB": 0.81}, "structure": {"cell": {"a": 9.733, "b": 5.941, "c": 7.758, "beta": 90.15}, "sites": [["Ce", "2a", 0, 0.0591, 0], ["Ce", "2a", 0.4268, 0.4405, 0.2482], ["Mo", "2a", 0.5662, 0.0028, 0.0256], ["Mo", "2a", 0.8602, 0.495, 0.7754], ["O", "2a", 0.4782, 0.2718, 0.5337], ["O", "2a", 0.4831, 0.2659, 0.9614], ["O", "2a", 0.5485, 0.074, 0.2535], ["O", "2a", 0.6819, 0.5024, 0.2492], ["O", "2a", 0.7443, 0.0076, 0.5016], ["O", "2a", 0.8771, 0.4247, 0.0039], ["O", "2a", 0.9435, 0.2283, 0.2857], ["O", "2a", 0.9484, 0.2341, 0.713], ["Cl", "2a", 0.1995, 0.4795, 0.9965], ["Cl", "2a", 0.227, 0.017, 0.2516]], "relaxed_in": "PBE", "starting_structure": "a measured one from the Crystallography Open Database", "before_relaxation": {"space_group": "Pc", "cell": {"a": 9.551, "b": 5.793, "c": 7.95, "beta": 90.01}, "sites": [["Ce", "2a", 0, 0.0497, 0], ["Ce", "2a", 0.414, 0.4504, 0.2494], ["Mo", "2a", 0.5642, 0.002, 0.0349], ["Mo", "2a", 0.8492, 0.4941, 0.7833], ["O", "2a", 0.4694, 0.2714, 0.5238], ["O", "2a", 0.4751, 0.2634, 0.9682], ["O", "2a", 0.5465, 0.0702, 0.2514], ["O", "2a", 0.6711, 0.4984, 0.2404], ["O", "2a", 0.7446, 0.0269, 0.5009], ["O", "2a", 0.8568, 0.4391, 0.0015], ["O", "2a", 0.9351, 0.2304, 0.2746], ["O", "2a", 0.9403, 0.239, 0.7199], ["Cl", "2a", 0.1822, 0.4896, 0.9986], ["Cl", "2a", 0.2301, 0.0092, 0.2474]]}}, "measured": ["Measured at 297 K: a = 9.551 Å, b = 5.793 Å, c = 7.950 Å and β = 90.01° (Jiao et al., Dalton Transactions, 2023; COD 7714750). The relaxed volume is 2.0% larger. In the measured cell, the relaxed fractional coordinates put every atom within 0.15 Å of its measured place."], "notes_on_the_results": {"notes": ["Relaxed CeMoO₄Cl: space group Pc, 28 atoms in the primitive cell, 16.02 Å³ per atom, 4.97 g/cm³", "Neighbours: Ce1 and Ce2 have 6 O at 2.44 to 2.52 Å and 3 Cl at 2.95 to 3.18 Å [1 more Cl at 3.94 to 3.95 Å]. Mo1 and Mo2 have 5 O (4 at 1.75 to 1.84 and 1 at 2.17 Å) [MoO₅ trigonal bipyramid]. O1, O2, O7 and O8 have 1 Mo at 1.83 to 1.84 Å and 2 Ce at 2.44 to 2.52 Å. O3 and O6 have 2 Mo (1 at 1.83 and 1 at 2.17 Å) (152 to 153° apart) and 1 Ce at 2.48 Å. O4 and O5 have 1 Mo at 1.75 Å and 1 Ce at 2.51 to 2.52 Å. Cl1 and Cl2 have 3 Ce at 2.95 to 3.18 Å. The shortest Ce–Mo distance is 3.40 Å, Mo–Mo 3.88 Å and Ce–Ce 3.94 Å.", "DFT ends in this structure both from the starting structure and from a learned potential's guess.", "Formation energy: −2.471 eV per atom, from fcc Ce (space group Fm-3m), bcc Mo (space group Im-3m), O₂ molecules and Cl₂ molecules.", "Magnetism: undecided, since the lowest states are too close to rank with confidence. One has opposed spins and no net moment, and the results here are for another, which is ferromagnetic, with a net moment of 1.00 μB per formula unit (μ₀M = 0.104 T). The moments within atomic spheres, whose radii are about 0.4 of each atom's shortest bond and so grow with it, are Ce1 0.81, Ce2 0.81, Mo1 0.06, Mo2 0.06 μB.", "This is the lowest state found from 17 collinear starts. On the structure relaxed from parallel spins, rougher runs with fewer k-points give the states these energies in meV per Ce, by the share of pairs that are opposed: parallel, 0; none of Ce1–Ce1 at 3.94 Å, none of Ce2–Ce2 at 3.94 Å, none of Ce1–Ce2 at 5.10 Å and all at 6.33 Å, +0.9; none of Ce1–Ce1 at 3.94 Å, all of Ce2–Ce2 at 3.94 Å, half of Ce1–Ce2 at 5.10 Å and half at 6.33 Å, +1.2; all of Ce1–Ce1 at 3.94 Å, all of Ce2–Ce2 at 3.94 Å, none of Ce1–Ce2 at 5.10 Å and none at 6.33 Å, +2.3. With the full k-points, and relaxed only where that promised a gain, the best other state lies 0.9 meV per Ce higher. The list leaves out further states, from +1.3 up.", "Band gap (PBE): 0.08 eV, indirect, from the zone-boundary point k = (0.5, 0, 0) to a point near k = (0.49, 0.42, 0). Both edges belong to the majority spin. The least direct gap within one spin is 0.09 eV, at a point near k = (0.5, 0.38, 0). Here k is in the reciprocal axes of the conventional cell."]}, "run_times": {"this_calculation": ["The learned potential PET-MAD, first guess at the structure, which DFT may not use (28 atoms): 16 s on 4 vCPUs (AMD EPYC).", "PBE single point, 3 runs (28 atoms): from 25 s (48 k-points, light settings) to 3.4 min (24 k-points, spin-polarised) on 4 vCPUs (AMD EPYC), summing to 6.8 min.", "PBE single point, 18 runs (spin-polarised): from 52 s (28 atoms, 48 k-points, light settings) to 9.9 min (28 atoms, 200 k-points) on 16 vCPUs, summing to 53 min.", "PBE single point, 2 runs (spin-polarised): 5.1 min (28 atoms, 200 k-points) and 28 min (56 atoms, 100 k-points) on 32 vCPUs (AMD EPYC).", "PBE relaxation, with its SCF unconverged (28 atoms, 90 k-points, spin-polarised): 3.8 min on 16 vCPUs (AMD EPYC).", "PBE relaxation, 3 runs (28 atoms, spin-polarised): from 1.9 min (36 k-points, 2 steps) to 45 min (90 k-points, 20 steps) on 16 vCPUs, summing to 53 min.", "PBE single point, with its SCF unconverged (56 atoms, 100 k-points, spin-polarised): 13 min on 16 vCPUs (AMD EPYC).", "PBE single point with band energies, 2 runs (28 atoms, 200 k-points, spin-polarised): 6.1 min (bands at 26 k-points) and 7.3 min (bands at 166 k-points) on 16 vCPUs (AMD EPYC).", "Together these used 54 vCPU-hours."]}}